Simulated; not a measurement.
{"series": "on Si(100)-(2×1), with one H on each dimer atom: ZrL₄ swaps L for the hydrogen of Si–H", "what_changes": "the ligand L", "about": "These values are gathered from the members' own records, and the series may have further members that aren't given here. A pair of members is compared in the methods that have both. The methods disagree on it if two put it in opposite orders, each by more than any stated margin, and it's otherwise too close to tell if one is within that margin. Signs are counted likewise. A percentage is null where the mean size is within the margin. Agreement between methods doesn't show that they're right.", "quantities": [{"quantity": "the barrier from the lowest earlier minimum on the surface to the saddle, in eV", "methods_and_checks": ["Plane-wave PAW DFT on slabs in VASP 6.6.1, with no zero-point terms. A learned potential proposed the structures, r²SCAN+rVV10 converged them, and any other method is a single point on those. This sort of step hasn't been checked against measurements. Where 17 of our saddles' energies from the gas were set against experiments, mostly for small molecules on silicon and metals, r²SCAN+rVV10 was off by 0.38 eV on average (70% of their mean size), and too low in 16. On the same structures the error was 0.30 eV (55%) in rev-vdW-DF2, 0.28 eV (51%) in RPBE. These checks, and any counts of repeated searches, are from calculations in our DFT code, another code. On our DFT code's structures for 81 cases, VASP's barriers and energies differed from that code's by a mean 0.016 eV in r²SCAN+rVV10 (1.4% of their mean size), by 0.009 eV or less in HSE06-D3(BJ) and RPBE (under 1%), and by 0.031 eV in rev-vdW-DF2 (3%). In the 38 quickest of 64 cases that were repeated whole, r²SCAN+rVV10's values differed by a median 0.013 eV (1%). But three of those searches ended with another path or site, and had values up to fourfold, or 1.5 eV, apart. RPBE has no dispersion term, so can put a state that dispersion binds, as it does a large adsorbed molecule, far too high. The methods' agreement is therefore also counted without it. A value “on a cluster” is a hybrid's on the slab, corrected to the named method on a cluster that is cut from it, and so isn't independent of that hybrid's."], "members": [{"member": "Cl", "r²SCAN+rVV10": 1.14, "HSE06-D3(BJ)": 1.09, "rev-vdW-DF2": 1.06, "RPBE": 1.16, "ωB97M-V on a cluster": 1.18}, {"member": "NEtMe", "note": "Only a part of the step has a saddle."}, {"member": "NMe₂", "r²SCAN+rVV10": 0.65, "HSE06-D3(BJ)": 0.68, "rev-vdW-DF2": 0.64, "RPBE": 1.35, "ωB97M-V on a cluster": 0.66}], "agreement": {"margin": 0.03, "all methods but RPBE and ωB97M-V on a cluster": {"on_each_member's_sign": {"agree": 2, "disagree": 0}, "on_each_pair's_order": {"agree": 1, "disagree": 0}}, "all methods": {"on_each_member's_sign": {"agree": 2, "disagree": 0}, "on_each_pair's_order": {"agree": 0, "disagree": 1}}, "HSE06-D3(BJ) against r²SCAN+rVV10": {"on_each_member's_sign": {"agree": 2, "disagree": 0}, "on_each_pair's_order": {"agree": 1, "disagree": 0}, "mean_difference": -0.01, "mean_absolute_difference_as_percent_of_the_mean_size": 4.5, "mean_absolute_difference_in_changes_between_members_as_percent_of_their_mean_size": 16.3}, "rev-vdW-DF2 against r²SCAN+rVV10": {"on_each_member's_sign": {"agree": 2, "disagree": 0}, "on_each_pair's_order": {"agree": 1, "disagree": 0}, "mean_difference": -0.045, "mean_absolute_difference_as_percent_of_the_mean_size": 5.0, "mean_absolute_difference_in_changes_between_members_as_percent_of_their_mean_size": 14.3}, "RPBE against r²SCAN+rVV10": {"on_each_member's_sign": {"agree": 2, "disagree": 0}, "on_each_pair's_order": {"agree": 0, "disagree": 1}, "mean_difference": 0.36, "mean_absolute_difference_as_percent_of_the_mean_size": 40.2, "mean_absolute_difference_in_changes_between_members_as_percent_of_their_mean_size": 138.8}, "ωB97M-V on a cluster against r²SCAN+rVV10": {"on_each_member's_sign": {"agree": 2, "disagree": 0}, "on_each_pair's_order": {"agree": 1, "disagree": 0}, "mean_difference": 0.025, "mean_absolute_difference_as_percent_of_the_mean_size": 2.8, "mean_absolute_difference_in_changes_between_members_as_percent_of_their_mean_size": 6.1}}}, {"quantity": "the largest rise on the whole way from the reactants to the products, any desorption included, in eV", "methods_and_checks": ["Plane-wave PAW DFT on slabs in VASP 6.6.1, with no zero-point terms. A learned potential proposed the structures, r²SCAN+rVV10 converged them, and any other method is a single point on those. This sort of step hasn't been checked against measurements. Where 17 of our saddles' energies from the gas were set against experiments, mostly for small molecules on silicon and metals, r²SCAN+rVV10 was off by 0.38 eV on average (70% of their mean size), and too low in 16. On the same structures the error was 0.30 eV (55%) in rev-vdW-DF2, 0.28 eV (51%) in RPBE. These checks, and any counts of repeated searches, are from calculations in our DFT code, another code. On our DFT code's structures for 81 cases, VASP's barriers and energies differed from that code's by a mean 0.016 eV in r²SCAN+rVV10 (1.4% of their mean size), by 0.009 eV or less in HSE06-D3(BJ) and RPBE (under 1%), and by 0.031 eV in rev-vdW-DF2 (3%). In the 38 quickest of 64 cases that were repeated whole, r²SCAN+rVV10's values differed by a median 0.013 eV (1%). But three of those searches ended with another path or site, and had values up to fourfold, or 1.5 eV, apart. RPBE has no dispersion term, so can put a state that dispersion binds, as it does a large adsorbed molecule, far too high. The methods' agreement is therefore also counted without it. A value “on a cluster” is a hybrid's on the slab, corrected to the named method on a cluster that is cut from it, and so isn't independent of that hybrid's."], "members": [{"member": "Cl", "r²SCAN+rVV10": 1.71, "HSE06-D3(BJ)": 1.81, "rev-vdW-DF2": 1.63, "RPBE": 1.56, "ωB97M-V on a cluster": 1.71}, {"member": "NEtMe", "note": "Its own record lists a doubt.", "r²SCAN+rVV10": 1.3, "HSE06-D3(BJ)": 1.37, "rev-vdW-DF2": 1.26, "RPBE": 2.07, "ωB97M-V on a cluster": 1.29}, {"member": "NMe₂", "r²SCAN+rVV10": 1.12, "HSE06-D3(BJ)": 1.18, "rev-vdW-DF2": 1.08, "RPBE": 1.83, "ωB97M-V on a cluster": 1.2}], "agreement": {"margin": 0.03, "all methods but RPBE and ωB97M-V on a cluster": {"on_each_member's_sign": {"agree": 3, "disagree": 0}, "on_each_pair's_order": {"agree": 3, "disagree": 0}}, "all methods": {"on_each_member's_sign": {"agree": 3, "disagree": 0}, "on_each_pair's_order": {"agree": 1, "disagree": 2}}, "HSE06-D3(BJ) against r²SCAN+rVV10": {"on_each_member's_sign": {"agree": 3, "disagree": 0}, "on_each_pair's_order": {"agree": 3, "disagree": 0}, "mean_difference": 0.0767, "mean_absolute_difference_as_percent_of_the_mean_size": 5.6, "mean_absolute_difference_in_changes_between_members_as_percent_of_their_mean_size": 6.8}, "rev-vdW-DF2 against r²SCAN+rVV10": {"on_each_member's_sign": {"agree": 3, "disagree": 0}, "on_each_pair's_order": {"agree": 3, "disagree": 0}, "mean_difference": -0.0533, "mean_absolute_difference_as_percent_of_the_mean_size": 3.9, "mean_absolute_difference_in_changes_between_members_as_percent_of_their_mean_size": 6.8}, "RPBE against r²SCAN+rVV10": {"on_each_member's_sign": {"agree": 3, "disagree": 0}, "on_each_pair's_order": {"agree": 1, "disagree": 2}, "mean_difference": 0.443, "mean_absolute_difference_as_percent_of_the_mean_size": 39.5, "mean_absolute_difference_in_changes_between_members_as_percent_of_their_mean_size": 155.9}, "ωB97M-V on a cluster against r²SCAN+rVV10": {"on_each_member's_sign": {"agree": 3, "disagree": 0}, "on_each_pair's_order": {"agree": 3, "disagree": 0}, "mean_difference": 0.0233, "mean_absolute_difference_as_percent_of_the_mean_size": 2.2, "mean_absolute_difference_in_changes_between_members_as_percent_of_their_mean_size": 15.3}}}, {"quantity": "the saddle's energy from the gas, in eV", "methods_and_checks": ["Plane-wave PAW DFT on slabs in VASP 6.6.1, with no zero-point terms. A learned potential proposed the structures, r²SCAN+rVV10 converged them, and any other method is a single point on those. This sort of step hasn't been checked against measurements. Where 17 of our saddles' energies from the gas were set against experiments, mostly for small molecules on silicon and metals, r²SCAN+rVV10 was off by 0.38 eV on average (70% of their mean size), and too low in 16. On the same structures the error was 0.30 eV (55%) in rev-vdW-DF2, 0.28 eV (51%) in RPBE. These checks, and any counts of repeated searches, are from calculations in our DFT code, another code. On our DFT code's structures for 81 cases, VASP's barriers and energies differed from that code's by a mean 0.016 eV in r²SCAN+rVV10 (1.4% of their mean size), by 0.009 eV or less in HSE06-D3(BJ) and RPBE (under 1%), and by 0.031 eV in rev-vdW-DF2 (3%). In the 38 quickest of 64 cases that were repeated whole, r²SCAN+rVV10's values differed by a median 0.013 eV (1%). But three of those searches ended with another path or site, and had values up to fourfold, or 1.5 eV, apart. RPBE has no dispersion term, so can put a state that dispersion binds, as it does a large adsorbed molecule, far too high. The methods' agreement is therefore also counted without it. A value “on a cluster” is a hybrid's on the slab, corrected to the named method on a cluster that is cut from it, and so isn't independent of that hybrid's."], "members": [{"member": "Cl", "r²SCAN+rVV10": 0.66, "HSE06-D3(BJ)": 0.41, "rev-vdW-DF2": 0.59, "RPBE": 1.56, "ωB97M-V on a cluster": 0.57}, {"member": "NEtMe", "note": "Only a part of the step has a saddle."}, {"member": "NMe₂", "r²SCAN+rVV10": -0.04, "HSE06-D3(BJ)": -0.14, "rev-vdW-DF2": -0.05, "RPBE": 1.83, "ωB97M-V on a cluster": -0.11}], "agreement": {"margin": 0.03, "all methods but RPBE and ωB97M-V on a cluster": {"on_each_member's_sign": {"agree": 2, "disagree": 0}, "on_each_pair's_order": {"agree": 1, "disagree": 0}}, "all methods": {"on_each_member's_sign": {"agree": 1, "disagree": 1}, "on_each_pair's_order": {"agree": 0, "disagree": 1}}, "HSE06-D3(BJ) against r²SCAN+rVV10": {"on_each_member's_sign": {"agree": 2, "disagree": 0}, "on_each_pair's_order": {"agree": 1, "disagree": 0}, "mean_difference": -0.175, "mean_absolute_difference_as_percent_of_the_mean_size": 50.0, "mean_absolute_difference_in_changes_between_members_as_percent_of_their_mean_size": 21.4}, "rev-vdW-DF2 against r²SCAN+rVV10": {"on_each_member's_sign": {"agree": 2, "disagree": 0}, "on_each_pair's_order": {"agree": 1, "disagree": 0}, "mean_difference": -0.04, "mean_absolute_difference_as_percent_of_the_mean_size": 11.4, "mean_absolute_difference_in_changes_between_members_as_percent_of_their_mean_size": 8.6}, "RPBE against r²SCAN+rVV10": {"on_each_member's_sign": {"agree": 1, "disagree": 1}, "on_each_pair's_order": {"agree": 0, "disagree": 1}, "mean_difference": 1.39, "mean_absolute_difference_as_percent_of_the_mean_size": 395.7, "mean_absolute_difference_in_changes_between_members_as_percent_of_their_mean_size": 138.6}, "ωB97M-V on a cluster against r²SCAN+rVV10": {"on_each_member's_sign": {"agree": 2, "disagree": 0}, "on_each_pair's_order": {"agree": 1, "disagree": 0}, "mean_difference": -0.08, "mean_absolute_difference_as_percent_of_the_mean_size": 22.9, "mean_absolute_difference_in_changes_between_members_as_percent_of_their_mean_size": 2.9}}}, {"quantity": "the adsorption energy, in eV", "methods_and_checks": ["Plane-wave PAW DFT on slabs in VASP 6.6.1, with no zero-point terms. A learned potential proposed the structures, r²SCAN+rVV10 converged them, and any other method is a single point on those. This sort of step hasn't been checked against measurements. Where 17 of our saddles' energies from the gas were set against experiments, mostly for small molecules on silicon and metals, r²SCAN+rVV10 was off by 0.38 eV on average (70% of their mean size), and too low in 16. On the same structures the error was 0.30 eV (55%) in rev-vdW-DF2, 0.28 eV (51%) in RPBE. These checks, and any counts of repeated searches, are from calculations in our DFT code, another code. On our DFT code's structures for 81 cases, VASP's barriers and energies differed from that code's by a mean 0.016 eV in r²SCAN+rVV10 (1.4% of their mean size), by 0.009 eV or less in HSE06-D3(BJ) and RPBE (under 1%), and by 0.031 eV in rev-vdW-DF2 (3%). In the 38 quickest of 64 cases that were repeated whole, r²SCAN+rVV10's values differed by a median 0.013 eV (1%). But three of those searches ended with another path or site, and had values up to fourfold, or 1.5 eV, apart. RPBE has no dispersion term, so can put a state that dispersion binds, as it does a large adsorbed molecule, far too high. The methods' agreement is therefore also counted without it. A value “on a cluster” is a hybrid's on the slab, corrected to the named method on a cluster that is cut from it, and so isn't independent of that hybrid's."], "members": [{"member": "Cl", "r²SCAN+rVV10": -0.47, "HSE06-D3(BJ)": -0.68, "rev-vdW-DF2": -0.47, "RPBE": 0.41, "ωB97M-V on a cluster": -0.62}, {"member": "NEtMe", "note": "Its own record lists a doubt.", "r²SCAN+rVV10": -0.87, "HSE06-D3(BJ)": -1.02, "rev-vdW-DF2": -0.88, "RPBE": 0.65, "ωB97M-V on a cluster": -0.97}, {"member": "NMe₂", "r²SCAN+rVV10": -0.7, "HSE06-D3(BJ)": -0.82, "rev-vdW-DF2": -0.69, "RPBE": 0.48, "ωB97M-V on a cluster": -0.78}], "agreement": {"margin": 0.03, "all methods but RPBE and ωB97M-V on a cluster": {"on_each_member's_sign": {"agree": 3, "disagree": 0}, "on_each_pair's_order": {"agree": 3, "disagree": 0}}, "all methods": {"on_each_member's_sign": {"agree": 0, "disagree": 3}, "on_each_pair's_order": {"agree": 0, "disagree": 3}}, "HSE06-D3(BJ) against r²SCAN+rVV10": {"on_each_member's_sign": {"agree": 3, "disagree": 0}, "on_each_pair's_order": {"agree": 3, "disagree": 0}, "mean_difference": -0.16, "mean_absolute_difference_as_percent_of_the_mean_size": 23.5, "mean_absolute_difference_in_changes_between_members_as_percent_of_their_mean_size": 22.5}, "rev-vdW-DF2 against r²SCAN+rVV10": {"on_each_member's_sign": {"agree": 3, "disagree": 0}, "on_each_pair's_order": {"agree": 3, "disagree": 0}, "mean_difference": 0.0, "mean_absolute_difference_as_percent_of_the_mean_size": 1.0, "mean_absolute_difference_in_changes_between_members_as_percent_of_their_mean_size": 5.0}, "RPBE against r²SCAN+rVV10": {"on_each_member's_sign": {"agree": 0, "disagree": 3}, "on_each_pair's_order": {"agree": 0, "disagree": 3}, "mean_difference": 1.19, "mean_absolute_difference_as_percent_of_the_mean_size": 175.5, "mean_absolute_difference_in_changes_between_members_as_percent_of_their_mean_size": 160.0}, "ωB97M-V on a cluster against r²SCAN+rVV10": {"on_each_member's_sign": {"agree": 3, "disagree": 0}, "on_each_pair's_order": {"agree": 3, "disagree": 0}, "mean_difference": -0.11, "mean_absolute_difference_as_percent_of_the_mean_size": 16.2, "mean_absolute_difference_in_changes_between_members_as_percent_of_their_mean_size": 17.5}}}, {"quantity": "the reaction energy, in eV", "methods_and_checks": ["Plane-wave PAW DFT on slabs in VASP 6.6.1, with no zero-point terms. A learned potential proposed the structures, r²SCAN+rVV10 converged them, and any other method is a single point on those. This sort of step hasn't been checked against measurements. Where 17 of our saddles' energies from the gas were set against experiments, mostly for small molecules on silicon and metals, r²SCAN+rVV10 was off by 0.38 eV on average (70% of their mean size), and too low in 16. On the same structures the error was 0.30 eV (55%) in rev-vdW-DF2, 0.28 eV (51%) in RPBE. These checks, and any counts of repeated searches, are from calculations in our DFT code, another code. On our DFT code's structures for 81 cases, VASP's barriers and energies differed from that code's by a mean 0.016 eV in r²SCAN+rVV10 (1.4% of their mean size), by 0.009 eV or less in HSE06-D3(BJ) and RPBE (under 1%), and by 0.031 eV in rev-vdW-DF2 (3%). In the 38 quickest of 64 cases that were repeated whole, r²SCAN+rVV10's values differed by a median 0.013 eV (1%). But three of those searches ended with another path or site, and had values up to fourfold, or 1.5 eV, apart. RPBE has no dispersion term, so can put a state that dispersion binds, as it does a large adsorbed molecule, far too high. The methods' agreement is therefore also counted without it. A value “on a cluster” is a hybrid's on the slab, corrected to the named method on a cluster that is cut from it, and so isn't independent of that hybrid's."], "members": [{"member": "Cl", "r²SCAN+rVV10": 1.24, "HSE06-D3(BJ)": 1.13, "rev-vdW-DF2": 1.16, "RPBE": 1.23, "ωB97M-V on a cluster": 1.09}, {"member": "NEtMe", "note": "Its own record lists a doubt.", "r²SCAN+rVV10": 0.43, "HSE06-D3(BJ)": 0.35, "rev-vdW-DF2": 0.39, "RPBE": 0.8, "ωB97M-V on a cluster": 0.32}, {"member": "NMe₂", "r²SCAN+rVV10": 0.42, "HSE06-D3(BJ)": 0.36, "rev-vdW-DF2": 0.4, "RPBE": 0.73, "ωB97M-V on a cluster": 0.3}], "agreement": {"margin": 0.03, "all methods but RPBE and ωB97M-V on a cluster": {"on_each_member's_sign": {"agree": 3, "disagree": 0}, "on_each_pair's_order": {"agree": 2, "disagree": 0, "too_close_to_tell": 1}}, "all methods": {"on_each_member's_sign": {"agree": 3, "disagree": 0}, "on_each_pair's_order": {"agree": 2, "disagree": 0, "too_close_to_tell": 1}}, "HSE06-D3(BJ) against r²SCAN+rVV10": {"on_each_member's_sign": {"agree": 3, "disagree": 0}, "on_each_pair's_order": {"agree": 2, "disagree": 0, "too_close_to_tell": 1}, "mean_difference": -0.0833, "mean_absolute_difference_as_percent_of_the_mean_size": 12.0, "mean_absolute_difference_in_changes_between_members_as_percent_of_their_mean_size": 6.1}, "rev-vdW-DF2 against r²SCAN+rVV10": {"on_each_member's_sign": {"agree": 3, "disagree": 0}, "on_each_pair's_order": {"agree": 2, "disagree": 0, "too_close_to_tell": 1}, "mean_difference": -0.0467, "mean_absolute_difference_as_percent_of_the_mean_size": 6.7, "mean_absolute_difference_in_changes_between_members_as_percent_of_their_mean_size": 7.3}, "RPBE against r²SCAN+rVV10": {"on_each_member's_sign": {"agree": 3, "disagree": 0}, "on_each_pair's_order": {"agree": 2, "disagree": 0, "too_close_to_tell": 1}, "mean_difference": 0.223, "mean_absolute_difference_as_percent_of_the_mean_size": 33.0, "mean_absolute_difference_in_changes_between_members_as_percent_of_their_mean_size": 46.3}, "ωB97M-V on a cluster against r²SCAN+rVV10": {"on_each_member's_sign": {"agree": 3, "disagree": 0}, "on_each_pair's_order": {"agree": 2, "disagree": 0, "too_close_to_tell": 1}, "mean_difference": -0.127, "mean_absolute_difference_as_percent_of_the_mean_size": 18.2, "mean_absolute_difference_in_changes_between_members_as_percent_of_their_mean_size": 4.9}}}]}